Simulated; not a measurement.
{"formula": "Cs3RbTl2F6", "space_group": "C2/m", "property": "band gap", "method": {"name": "HSE06, without phonons or spin–orbit coupling, but for the values that name the coupling", "program": "dft", "known_error": "In our tests on ten halides of Tl or Pb, HSE06 without spin–orbit coupling missed the measured gap by 0.3 eV on average, either way."}, "notes": ["HSE06's band edges were sought on its k-mesh, at points where the ground state's bands lie at or near their edges, and where its own levels pointed to a narrower gap. So a place that symmetry doesn't fix is usually taken from those bands, and is only rough.", "The change that spin–orbit coupling makes to the gap is from HSE06 made self-consistent with it.", "In our tests on five halides of Tl or Pb, HSE06's gap with the coupling was 0.4 to 1.0 eV narrower than the measured one.", "Coordinates of k are in the reciprocal axes of the conventional cell."], "values": {"band_gap_eV": 5.11, "gap_type": "indirect", "valence_top_at": "near k = (0.36, 0.46, −0.52)", "conduction_bottom_at": "zone-boundary point k = (1, 0, −0.5)", "least_direct_gap_eV": 5.29, "least_direct_gap_at": "zone-boundary point k = (1, 0, −0.5)", "band_gap_with_spin_orbit_eV": 4.95, "least_direct_gap_with_spin_orbit_eV": 5.13}, "structure": {"cell": {"a": 17.868, "b": 4.099, "c": 8.204, "beta": 103.32}, "sites": [["Cs", "2a", 0, 0, 0], ["Cs", "4i", 0.3326, 0, 0.6694], ["Rb", "2c", 0, 0, 0.5], ["Tl", "4i", 0.3338, 0, 0.1673], ["F", "4i", 0.1629, 0, 0.5913], ["F", "4i", 0.1704, 0, 0.0697], ["F", "4i", 0.4946, 0, 0.2583]], "relaxed_in": "r²SCAN", "starting_structure": "a calculated one from the Alexandria database"}, "ground_state": {"method": "r²SCAN", "program": "dft", "energy_above_hull_meV_per_atom": 32, "band_gap_eV": 4.35, "band_gap_with_spin_orbit_eV": 4.17, "magnetic_order": "none"}, "run_times": {"this_property": ["HSE06 single point with band energies, 2 runs (12 atoms): 16 s (15 k-points, bands at 3 k-points) and 21 s (30 k-points, bands at 7 k-points) on 16 vCPUs (Intel Xeon).", "HSE06+SOC single point with band energies (12 atoms, 15 k-points, bands at 3 k-points): 69 s on 16 vCPUs (Intel Xeon).", "Together these used 28 vCPU-minutes."]}}